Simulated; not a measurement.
{"formula": "CsKNa2Li12Si4O16", "space_group": "I4/m", "property": "Seebeck coefficient against doping and temperature", "of": {"carriers": "holes"}, "method": {"name": "Boltzmann equation at a constant relaxation time, on HSE06's bands with spin–orbit coupling, as our own script fitted them to its levels and r²SCAN's", "program": "The DFT code and BoltzTraP2 26.3.1", "known_error": "In our only tests with gaps over 1 eV in r²SCAN, on three oxides and TiCoSb, whose gaps reach 2.2 eV, it fell short of all 14 measured coefficients, typically by a third."}, "notes": ["BoltzTraP2 interpolated the bands from 67 k-points that symmetry leaves distinct, and misses further points near the edges by about 2 meV.", "Each mass is that of one parabolic band with as many holes and the same conductivity or Seebeck coefficient.", "The values without an axis are for grains of all orientations side by side.", "While one sign of carrier conducts, the coefficient depends on how the relaxation time changes with energy, and not on its length. The second set of values has scattering in proportion to the density of states, which in doped crystals missed measurements by more, nearly always falling short, and sometimes had the wrong sign.", "Doping only moves the Fermi level in the static crystal's bands, which is crude at 10²¹ per cm³. Phonon drag and polarons are left out, and whether the crystal can be so doped or so heated isn't calculated.", "The remaining notes are on the crystal's structure and ground state.", "The gap in r²SCAN is typically 20 to 30% too narrow, by our tests."], "caution": "Some of these results are doubtful; see the notes after them.", "structure": {"cell": {"a": 10.995, "c": 6.363}, "sites": [["Cs", "2a", 0, 0, 0], ["K", "2b", 0, 0, 0.5], ["Na", "4d", 0, 0.5, 0.25], ["Li", "8h", 0.0747, 0.289, 0], ["Li", "16i", 0.1135, 0.7572, 0.2585], ["Si", "8h", 0.2142, 0.5789, 0], ["O", "8h", 0.0979, 0.6716, 0], ["O", "8h", 0.1626, 0.4383, 0], ["O", "16i", 0.0956, 0.2058, 0.2846]], "relaxed_in": "r²SCAN", "starting_structure": "a calculated one from the Materials Project"}, "values": {"net_doping_per_cm3": [1e+18, 1e+19, 1e+20, 1e+21], "seebeck_coefficient_microvolt_per_K": {"300 K": [699, 501, 304, 121], "600 K": [775, 577, 379, 184], "900 K": [816, 618, 420, 223]}, "seebeck_coefficient_with_scattering_by_density_of_states_microvolt_per_K": {"300 K": [641, 442, 246, 67], "600 K": [728, 529, 332, 140], "900 K": [776, 578, 380, 185]}, "seebeck_coefficient_by_axis_microvolt_per_K": {"a": {"300 K": [698, 500, 303, 119], "600 K": [774, 575, 377, 183], "900 K": [815, 617, 418, 222]}, "c": {"300 K": [701, 503, 306, 125], "600 K": [778, 579, 381, 187], "900 K": [818, 619, 421, 224]}}, "conductivity_over_relaxation_time_1e18_per_ohm_m_s": {"300 K": [0.0057, 0.057, 0.56, 4.4], "600 K": [0.0033, 0.033, 0.33, 2.9], "900 K": [0.0023, 0.023, 0.23, 2.1]}, "conductivity_over_relaxation_time_by_axis_1e18_per_ohm_m_s": {"a": {"300 K": [0.0056, 0.056, 0.55, 4.3], "600 K": [0.0032, 0.032, 0.32, 2.8], "900 K": [0.0022, 0.022, 0.22, 2.0]}, "c": {"300 K": [0.0059, 0.059, 0.58, 4.6], "600 K": [0.0035, 0.035, 0.35, 3.1], "900 K": [0.0024, 0.024, 0.24, 2.2]}}, "fermi_level_below_the_valence_band_top_eV": {"300 K": [-0.15, -0.09, -0.03, 0.04], "600 K": [-0.37, -0.25, -0.13, 0.0], "900 K": [-0.61, -0.43, -0.25, -0.07]}, "conductivity_mass_in_electron_masses": {"300 K": [4.9, 4.9, 5.0, 6.4], "600 K": [8.4, 8.4, 8.6, 9.8], "900 K": [12, 12, 13, 14]}, "seebeck_mass_in_electron_masses": {"300 K": [4.9, 4.9, 4.9, 4.6], "600 K": [4.4, 4.4, 4.4, 4.2], "900 K": [4.1, 4.1, 4.0, 3.9]}, "highest_power_factor_over_relaxation_time_1e10_W_per_m_K2_s": {"300 K": 7.5, "600 K": 9.8, "900 K": 10}, "doping_at_that_power_factor_per_cm3": {"300 K": 5e+20, "600 K": 9e+20, "900 K": 1e+21}, "seebeck_coefficient_at_that_power_factor_microvolt_per_K": {"300 K": 179, "600 K": 191, "900 K": 223}, "gap_of_these_bands_eV": 6.73}, "ground_state": {"method": "r²SCAN", "program": "dft", "energy_above_hull_meV_per_atom": 0, "magnetic_order": "none"}, "notes_on_the_results": {"notes": ["The bands are r²SCAN's, corrected by a fit to HSE06's own levels at 36 k-points. Near the edges the fit misses a point that is left out of it by about 1 meV, on average.", "The bands have a gap of 6.73 eV, against a gap of 5.73 eV in r²SCAN with spin–orbit coupling.", "Within 0.3 eV of their top, the valence bands have maxima at a point near k = (0, 0, 0.33) (2 valleys), at the zone-boundary point k = (0.5, 0.5, 0) (2 valleys, 0.13 eV lower), at a point near k = (0.5, 0.5, 0.28) (4 valleys, 0.21 eV lower), at Γ (one valley, 0.27 eV lower) and further off at other points. Here k is in the reciprocal axes of the conventional cell. Valleys with a barrier of under 15 meV between them count as one.", "The highest power factor is sought among the dopings of 10¹⁷ to 10²¹ per cm³ that give the coefficient the carriers' own sign, and leave the Fermi level within 0.5 eV of the gap. At 900 K it is still rising at one of those limits."]}, "run_times": {"this_property": ["r²SCAN+SOC single point with band energies, 4 runs (36 atoms, 32 k-points): from 11 s (bands at 6 k-points) to 48 s (bands at 54 k-points) on 16 vCPUs (AMD EPYC), summing to 1.8 min.", "Gaussian-process model of a hybrid's correction to the bands, 3 runs: 1 to 2 s each on 4 vCPUs (AMD EPYC), summing to 4 s.", "HSE06+SOC single point with band energies, 5 runs (36 atoms, 3×3×3 k-mesh, bands at 6 k-points, light settings): 1.7 to 3.2 min each on 16 vCPUs, summing to 12 min.", "BoltzTraP2, band interpolation and Boltzmann transport (36 atoms, 19 bands, 67 irreducible k-points): 6 s on 4 vCPUs (AMD EPYC).", "BoltzTraP2, band interpolation and search for valleys (36 atoms, 19 bands, 67 irreducible k-points): 3 s on 4 vCPUs (AMD EPYC).", "Together these used 3.8 vCPU-hours."]}}